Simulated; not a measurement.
{"formula": "CuRhO3", "space_group": "Cmmm", "property": "electric field gradients and quadrupole couplings", "method": {"name": "r²SCAN+U (U = 3 eV on Cu)", "program": "dft", "known_error": "In our tests on 74 crystals, none a known magnet or with a U, 83 quadrupole couplings lay typically 10% from the measured ones, but small ones can be far off, and in four salts with nearly degenerate d orbitals Fe's Mössbauer splittings were mostly 1.6 to 3 times too large."}, "notes": ["The gradients are for atoms at rest. Vzz is the tensor's principal value of largest size. A coupling is the size of eQVzz/h, for the isotope's tabulated quadrupole moment Q (Stone, IAEA, INDC(NDS)-0833, 2021). A site's number counts its element's sites in the structure's order.", "The gradients are those of the magnetic state, whose order, uneven filling of the orbitals or slight distortion can give a site a gradient or an asymmetry that the structure's symmetry forbids. Where it makes a site's atoms differ, the largest is given. An NQR line leaves out the hyperfine field of that order, which would split it.", "The remaining notes are on the crystal's structure and ground state.", "r²SCAN+U can choose the wrong magnetic order, or give one to a crystal that really has none."], "caution": "Some of these results are doubtful; see the notes after them.", "structure": {"cell": {"a": 7.063, "b": 9.673, "c": 3.053}, "sites": [["Cu", "2a", 0, 0, 0], ["Cu", "2b", 0.5, 0, 0], ["Rh", "4f", 0.25, 0.25, 0.5], ["O", "4j", 0, 0.1423, 0.5], ["O", "8p", 0.1889, 0.3697, 0]], "relaxed_in": "r²SCAN+U (U = 3 eV on Cu)", "starting_structure": "a calculated one from the Alexandria database"}, "values": {"sites": {"Cu1": {"Vzz_1e21_V_per_m2": -18.2, "asymmetry": 0.07, "Vzz_axis": "along a", "isotope": "63Cu", "quadrupole_coupling_size_MHz": 96.8, "highest_NQR_line_MHz": 48.4}, "Cu2": {"Vzz_1e21_V_per_m2": -0.6, "asymmetry": 0.54, "Vzz_axis": "along a", "isotope": "63Cu", "quadrupole_coupling_size_MHz": 3.17, "highest_NQR_line_MHz": 1.66}, "Rh": {"Vzz_1e21_V_per_m2": 5.83, "asymmetry": 0.26}, "O1": {"Vzz_1e21_V_per_m2": -4.95, "asymmetry": 0.67, "isotope": "17O", "quadrupole_coupling_size_MHz": 3.06, "highest_NQR_line_MHz": 0.856}, "O2": {"Vzz_1e21_V_per_m2": -9.01, "asymmetry": 0.28, "isotope": "17O", "quadrupole_coupling_size_MHz": 5.58, "highest_NQR_line_MHz": 1.65}}}, "ground_state": {"method": "r²SCAN+U", "program": "dft", "energy_above_hull_meV_per_atom": 70, "magnetic_order": "ferrimagnetic", "kind_of_order_is_decided_in_this_method": false}, "notes_on_the_results": {"notes": ["By Löwdin's projections, Cu1's d orbitals hold 9.29 electrons, and dxy + dx²−y² − (dxz + dyz)/2 − dz² is −0.64, with z along the axis of Vzz; Cu2's d orbitals hold 9.29 electrons, and dxy + dx²−y² − (dxz + dyz)/2 − dz² is +0.28, with z along the axis of Vzz. These counts move charge from anions to cations, so they compare only between sites with like neighbours, and to about 0.03 electron. A positive imbalance makes Vzz more positive, but uneven p orbitals, which aren't counted, often outweigh it.", "At Rh, O1 and O2, a coarser mesh of k-points may change the gradient by up to a quarter, or by 0.04 × 10²¹ V/m² where it is small.", "The remaining notes are on the crystal's structure and ground state.", "The electrons with a U may settle in several states, and this is the lowest that a search found in this cell.", "The crystal comes out as a metal with its U, which suits insulators: a U favours moments, and an order of charges or orbitals that would open a gap can be missed."]}, "run_times": {"this_property": ["r²SCAN+U single point with electric field gradients, 2 runs (10 atoms, spin-polarised): 65 s (1,782 k-points) and 1.8 min (3,648 k-points) on 16 vCPUs (AMD EPYC).", "r²SCAN+U single point (10 atoms, 784 k-points, spin-polarised): 33 s on 16 vCPUs (AMD EPYC).", "Together these used 54 vCPU-minutes."]}}